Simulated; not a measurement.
{"material": "amorphous Zr₆₀Si₂₇Sr₁₃ oxide", "nominal_atomic_percent": {"O": 65.16, "Si": 9.41, "Sr": 4.53, "Zr": 20.91}, "how_its_cells_were_made": "The learned potential PET-MAD-S 1.6 cooled 6 melts of about 100 atoms (starting temperature 3900 to 4300 K) at 86 to 96 K/ps, with its pressure corrected to DFT's, to 45% of their starting temperature, and then to 300 K in a few ps. VASP, in r²SCAN+rVV10 without spin, then relaxed each glass's atoms and volume at 0 K. Springs kept the hot anions from pairing. So fast a quench leaves more disorder than a real glass has, and the composition may really crystallise or unmix.", "cell": "Number 1 of 6. One cell's values scatter about the glass's.", "atoms_in_the_cell": {"O": 65, "Si": 9, "Sr": 5, "Zr": 21}, "structure": {"method": "A learned potential's quench, last relaxed in r²SCAN+rVV10 by our DFT code.", "cubic_cell_side_angstrom": 11.033, "positions_angstrom": {"O": [[3.91, 4.72, 0.47], [3.21, 2.92, 5.58], [9.66, 9.29, 5.6], [0.31, 6.63, 9.58], [3.82, 2.76, 2.93], [6.77, 7.29, 10.77], [8.62, 3.68, 7.13], [6.06, 3.37, 1.54], [9.54, 7.1, 0.9], [0.34, 8.22, 2.56], [1.36, 5.96, 5.42], [9.79, 0.7, 7.59], [2.81, 1.19, 8.06], [1.92, 10.31, 3.51], [1.62, 7.65, 7.43], [4.79, 7.07, 1.04], [7.89, 9.45, 9.9], [6.86, 5.6, 2.26], [3.58, 8.58, 2.71], [3.69, 6.21, 6.56], [4.22, 0.89, 0.38], [1.92, 3.03, 10.95], [4.96, 0.63, 6.36], [5.78, 3.06, 10.26], [0.24, 1.31, 9.76], [8.47, 2.59, 2.36], [6.62, 6.64, 6.93], [7.99, 5.14, 4.67], [9.99, 10.48, 0.72], [8.01, 4.54, 10.9], [6.91, 8.7, 5.04], [2.46, 9.85, 8.55], [1.03, 1.15, 1.4], [6.68, 8.54, 2.16], [10.54, 5.79, 2.98], [0.78, 3.63, 2.97], [5.15, 8.73, 7.87], [5.53, 0.24, 9.21], [4.54, 10.95, 3.61], [5.74, 3.9, 4.98], [10.72, 4.16, 9.49], [5.83, 3.4, 7.6], [2.15, 5.93, 2.51], [5.28, 9.55, 0.13], [5.7, 5.44, 9.31], [2.7, 6.84, 10.31], [0.57, 5.22, 0.66], [3.59, 3.83, 8.96], [0.85, 10.81, 6.12], [3.59, 9.1, 5.29], [7.74, 9.37, 7.43], [8.64, 6.64, 8.85], [10.94, 9.7, 9.08], [1.7, 4.99, 7.86], [8.51, 1.7, 9.63], [10.21, 2.64, 0.66], [1.72, 9.02, 0.43], [5.31, 6.67, 4.39], [10.34, 0.11, 3.33], [10.02, 2.3, 4.7], [6.49, 1.81, 3.89], [6.87, 0.67, 0.55], [8.0, 0.05, 5.42], [0.59, 2.5, 7.27], [8.99, 7.75, 3.48]], "Si": [[5.94, 8.22, 0.78], [2.08, 6.23, 6.85], [0.62, 2.07, 0.1], [3.44, 9.79, 3.78], [8.08, 9.48, 5.88], [5.51, 0.11, 10.85], [5.22, 3.93, 9.0], [10.06, 7.27, 2.4], [0.79, 5.07, 2.25]], "Sr": [[7.11, 1.18, 7.47], [7.28, 10.79, 2.95], [10.39, 4.59, 5.29], [0.87, 8.51, 5.12], [3.53, 4.97, 4.25]], "Zr": [[0.63, 10.15, 1.84], [4.23, 10.57, 7.85], [2.54, 3.02, 7.36], [9.33, 10.67, 9.92], [3.98, 2.77, 0.99], [1.82, 5.02, 10.01], [6.94, 4.74, 6.44], [10.09, 0.4, 5.47], [2.8, 7.45, 1.3], [7.78, 2.61, 0.33], [0.97, 0.22, 8.04], [1.39, 8.29, 9.42], [5.91, 5.3, 0.34], [7.13, 7.89, 8.74], [7.02, 3.72, 3.35], [4.66, 1.73, 4.58], [7.1, 7.08, 3.57], [4.98, 7.72, 6.06], [9.92, 2.74, 8.4], [10.45, 2.07, 2.72], [9.63, 5.84, 10.35]]}}, "density": {"method": "The volume that VASP's r²SCAN+rVV10 gave after the learned potential's quench.", "known_error": "It was 4% from the measured density (root mean square) in 45 oxide glasses and dense films.", "g_per_cm3": 4.51}, "thermal_conductivity": {"method": "Calculated by the harmonic theory of Allen and Feldman, in r²SCAN+rVV10 without spin, by our plane-wave PAW DFT code. That relaxed the cell's atoms again at its volume, to 0.003 eV/Å, and found its force constants by perturbation theory, at 500 eV and Γ. They were interpolated to 4×4×4 wavevectors, with the long-ranged forces of the Born charges. A mode's diffusivity sums its couplings to the others by the heat flux, and we gave that sum's delta function a Gaussian's standard deviation of 1.2 meV, which is four spacings of the lower half of the modes. The modes have Bose–Einstein statistics, and the structure is frozen at every temperature. Anharmonicity, the long free paths of sound waves, any electrons' heat and a film's interfaces are left out.", "known_error": "It usually reads low, and it failed its check on films. For about 55 bulk oxide glasses at room temperature, it gave a median 0.8 of the measured value, and 0.65 to 1.1 for eight in ten. About a quarter of those were measured as diffusivities, which we multiplied by our own heat capacities. For 19 oxide and nitride films the median was 0.8 too, but that range was 0.5 to 1.6, and it predicted the changes between one laboratory's films no better than assuming none. In–Zn and In–Ga–Zn oxides read 0.45 to 0.75, and no oxide of Hf or Zr could be checked. Other temperatures are nearly unchecked, and the cold values can be much lower still, as Si₃N₄'s was at 100 K.", "at_300_k_w_per_m_k": 0.818, "along_x_y_and_z_at_300_k_w_per_m_k": [0.751, 0.865, 0.837], "by_temperature_w_per_m_k": {"100 K": 0.437, "150 K": 0.587, "200 K": 0.691, "250 K": 0.765, "300 K": 0.818, "400 K": 0.885, "500 K": 0.923, "600 K": 0.947}}, "dielectric_response": {"method": "Perturbation theory in r²SCAN+rVV10 by our DFT code, on a shifted 2×2×2 mesh, with the ions' part from the harmonic modes at Γ. One soft mode can dominate that part in a cell.", "known_error": "These weren't themselves checked against measurements. In 356 oxide cells both constants were a median 2% above those of a method in VASP, whose static constant erred by about 25% against measured oxides. That one was 1.6 to 1.8 times too high for five of nine films with much La or Zr, and only 0.4 to 0.6 of the four highest measured constants, those of Nb₂O₅, SrTa₂O₆, LaLuO₃ and a bismuth borate.", "electronic_dielectric_constant": 3.72, "static_dielectric_constant": 15.3, "mean_born_charges_e": {"O": -2.27, "Si": 3.46, "Sr": 2.58, "Zr": 4.93}}, "run_times": ["r²SCAN+rVV10 relaxation, perturbation theory with a field and Allen–Feldman sums in our DFT code (100 atoms): 538 s on 16 vCPUs (AMD EPYC)."]}